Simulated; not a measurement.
{"formula": "Sr4Mn3O10", "space_group": "Cmce", "property": "infrared spectrum", "method": {"name": "r²SCAN+U (U = 1.7 eV on Mn), from the harmonic vibrations at Γ and the Born charges, with those charges from Berry phases, and with the electronic permittivity in HSE06", "program": "dft", "known_error": "In our tests of r²SCAN on 200 measured infrared and Raman lines of 41 crystals, half of the frequencies were within 1.6% and nine in ten within 7%, soft ones worst, but no intensity was compared with a measurement; none of those tests was on a magnet."}, "notes": ["In our tests HSE06's electronic permittivity was 5% below the measured one in MnO, and 7 to 25% below PBEsol+U's in four oxides.", "By symmetry, the optical modes are 14Ag + 10B1g + 9B2g + 15B3g, seen in Raman spectra alone; 16B1u + 15B2u + 10B3u, seen in infrared spectra alone; and 10Au, seen in neither.", "Only a few kinds of bond are examined in naming a mode's motion, so it may also stretch others.", "The lines are at their harmonic, transverse frequencies. Stability away from Γ wasn't calculated. Intensities are areas, averaged over directions and for a mole of the formula as it's written. A relative one has the largest as 100, and is null where symmetry forbids the line. Brackets give the direction of the field that is absorbed. Only the main shares of the kinetic energy are given.", "The remaining notes are on the crystal's structure and ground state.", "In our tests on oxides, the gap in r²SCAN with a U missed measured ones by 0.5 eV on average, and was about as often too wide as too narrow.", "r²SCAN+U can choose the wrong magnetic order, or give one to a crystal that really has none."], "caution": "Some of these results are doubtful; see the notes after them.", "structure": {"cell": {"a": 5.477, "b": 12.416, "c": 12.588}, "sites": [["Sr", "8f", 0, 0.0319, 0.358], ["Sr", "8f", 0, 0.2389, 0.1144], ["Mn", "4a", 0, 0, 0], ["Mn", "8f", 0, 0.1297, 0.8477], ["O", "8e", 0.25, 0.3825, 0.25], ["O", "8f", 0, 0.0364, 0.1461], ["O", "8f", 0, 0.2258, 0.3457], ["O", "16g", 0.2285, 0.1087, 0.9634]], "relaxed_in": "r²SCAN+U (U = 1.7 eV on Mn)", "starting_structure": "a measured one from the Crystallography Open Database"}, "values": {"infrared_active_lines": 41, "strongest_line_cm-1": 375, "its_intensity_km_per_mol": 2047, "total_intensity_km_per_mol": 15375, "highest_polar_longitudinal_frequency_cm-1": 848, "lines": [{"frequency_cm-1": 50, "symmetry": "B1g", "relative_intensity": null, "raman_active": true, "kinetic_energy": "O 52%, Sr 28%, Mn 21%"}, {"frequency_cm-1": 68, "symmetry": "B1u (∥ c)", "relative_intensity": 10, "raman_active": false, "kinetic_energy": "Sr 76%, O 15%"}, {"frequency_cm-1": 73, "symmetry": "Ag", "relative_intensity": null, "raman_active": true, "kinetic_energy": "Sr 80%, O 17%"}, {"frequency_cm-1": 76, "symmetry": "B2u (∥ b)", "relative_intensity": 2, "raman_active": false, "kinetic_energy": "Sr 98%"}, {"frequency_cm-1": 85, "symmetry": "Au", "relative_intensity": null, "raman_active": false, "kinetic_energy": "Sr 83%"}, {"frequency_cm-1": 86, "symmetry": "B1u (∥ c)", "relative_intensity": 1, "raman_active": false, "kinetic_energy": "Sr 64%, O 19%, Mn 17%"}, {"frequency_cm-1": 92, "symmetry": "Ag", "relative_intensity": null, "raman_active": true, "kinetic_energy": "Sr 79%"}, {"frequency_cm-1": 94, "symmetry": "B3g", "relative_intensity": null, "raman_active": true, "kinetic_energy": "Sr 98%"}, {"frequency_cm-1": 106, "symmetry": "B3u (∥ a)", "relative_intensity": 4, "raman_active": false, "kinetic_energy": "O 84%"}, {"frequency_cm-1": 110, "symmetry": "B2g", "relative_intensity": null, "raman_active": true, "kinetic_energy": "Sr 63%, O 32%"}, {"frequency_cm-1": 112, "symmetry": "B1g", "relative_intensity": null, "raman_active": true, "kinetic_energy": "Sr 57%, O 42%"}, {"frequency_cm-1": 115, "symmetry": "B2u (∥ b)", "relative_intensity": 0, "raman_active": false, "kinetic_energy": "Sr 85%"}, {"frequency_cm-1": 116, "symmetry": "B3g", "relative_intensity": null, "raman_active": true, "kinetic_energy": "Sr 91%"}, {"frequency_cm-1": 116, "symmetry": "B1u (∥ c)", "relative_intensity": 15, "raman_active": false, "kinetic_energy": "Sr 69%, O 17%"}, {"frequency_cm-1": 117, "symmetry": "B2g", "relative_intensity": null, "raman_active": true, "kinetic_energy": "Sr 65%, O 35%"}, {"frequency_cm-1": 122, "symmetry": "B3u (∥ a)", "relative_intensity": 2, "raman_active": false, "kinetic_energy": "Sr 92%"}, {"frequency_cm-1": 128, "symmetry": "Au", "relative_intensity": null, "raman_active": false, "kinetic_energy": "Sr 68%, O 28%"}, {"frequency_cm-1": 129, "symmetry": "B3g", "relative_intensity": null, "raman_active": true, "kinetic_energy": "Sr 89%"}, {"frequency_cm-1": 134, "symmetry": "B1g", "relative_intensity": null, "raman_active": true, "kinetic_energy": "Sr 88%"}, {"frequency_cm-1": 139, "symmetry": "Ag", "relative_intensity": null, "raman_active": true, "kinetic_energy": "Sr 98%"}, {"frequency_cm-1": 145, "symmetry": "B2u (∥ b)", "relative_intensity": 0, "raman_active": false, "kinetic_energy": "O 66%, Sr 23%"}, {"frequency_cm-1": 155, "symmetry": "Ag", "relative_intensity": null, "raman_active": true, "kinetic_energy": "O 51%, Sr 45%"}, {"frequency_cm-1": 158, "symmetry": "Au", "relative_intensity": null, "raman_active": false, "kinetic_energy": "O 69%, Sr 20%"}, {"frequency_cm-1": 160, "symmetry": "B1g", "relative_intensity": null, "raman_active": true, "kinetic_energy": "O 61%, Sr 24%, Mn 15%"}, {"frequency_cm-1": 162, "symmetry": "B3u (∥ a)", "relative_intensity": 36, "raman_active": false, "kinetic_energy": "Sr 45%, O 39%, Mn 16%"}, {"frequency_cm-1": 163, "symmetry": "B2g", "relative_intensity": null, "raman_active": true, "kinetic_energy": "Sr 67%, O 32%"}, {"frequency_cm-1": 164, "symmetry": "B1u (∥ c)", "relative_intensity": 3, "raman_active": false, "kinetic_energy": "Sr 94%"}, {"frequency_cm-1": 165, "symmetry": "B3g", "relative_intensity": null, "raman_active": true, "kinetic_energy": "Sr 94%"}, {"frequency_cm-1": 178, "symmetry": "B2u (∥ b)", "relative_intensity": 18, "raman_active": false, "kinetic_energy": "Mn 38%, Sr 36%, O 26%"}, {"frequency_cm-1": 181, "symmetry": "B2u (∥ b)", "relative_intensity": 0, "raman_active": false, "kinetic_energy": "Sr 78%, O 19%"}, {"frequency_cm-1": 185, "symmetry": "B1u (∥ c)", "relative_intensity": 5, "raman_active": false, "kinetic_energy": "O 41%, Sr 35%, Mn 24%"}, {"frequency_cm-1": 194, "symmetry": "Ag", "relative_intensity": null, "raman_active": true, "kinetic_energy": "Sr 76%, O 23%"}, {"frequency_cm-1": 196, "symmetry": "Au", "relative_intensity": null, "raman_active": false, "kinetic_energy": "O 45%, Mn 28%, Sr 27%"}, {"frequency_cm-1": 199, "symmetry": "B3g", "relative_intensity": null, "raman_active": true, "kinetic_energy": "O 48%, Mn 37%, Sr 15%"}, {"frequency_cm-1": 207, "symmetry": "B2u (∥ b)", "relative_intensity": 25, "raman_active": false, "kinetic_energy": "Mn 46%, O 36%, Sr 19%"}, {"frequency_cm-1": 217, "symmetry": "B3g", "relative_intensity": null, "raman_active": true, "kinetic_energy": "O 71%, Mn 22%"}, {"frequency_cm-1": 224, "symmetry": "B3u (∥ a)", "relative_intensity": 2, "raman_active": false, "kinetic_energy": "O 67%, Mn 31%"}, {"frequency_cm-1": 230, "symmetry": "Ag", "relative_intensity": null, "raman_active": true, "kinetic_energy": "O 49%, Mn 34%, Sr 17%"}, {"frequency_cm-1": 244, "symmetry": "B2g", "relative_intensity": null, "raman_active": true, "kinetic_energy": "O 95%"}, {"frequency_cm-1": 252, "symmetry": "B1g", "relative_intensity": null, "raman_active": true, "kinetic_energy": "O 99%"}, {"frequency_cm-1": 253, "symmetry": "B1u (∥ c)", "relative_intensity": 1, "raman_active": false, "kinetic_energy": "O 55%, Mn 42%"}, {"frequency_cm-1": 256, "symmetry": "B2g", "relative_intensity": null, "raman_active": true, "kinetic_energy": "O 83%"}, {"frequency_cm-1": 270, "symmetry": "B1u (∥ c)", "relative_intensity": 5, "raman_active": false, "kinetic_energy": "Mn 58%, O 39%"}, {"frequency_cm-1": 280, "symmetry": "Au", "relative_intensity": null, "raman_active": false, "kinetic_energy": "O 97%"}, {"frequency_cm-1": 281, "symmetry": "B3u (∥ a)", "relative_intensity": 0, "raman_active": false, "kinetic_energy": "O 99%"}, {"frequency_cm-1": 283, "symmetry": "B1g", "relative_intensity": null, "raman_active": true, "kinetic_energy": "O 94%"}, {"frequency_cm-1": 299, "symmetry": "B3g", "relative_intensity": null, "raman_active": true, "kinetic_energy": "Mn 53%, O 44%"}, {"frequency_cm-1": 306, "symmetry": "B3u (∥ a)", "relative_intensity": 14, "raman_active": false, "kinetic_energy": "Mn 61%, O 38%"}, {"frequency_cm-1": 310, "symmetry": "B2u (∥ b)", "relative_intensity": 0, "raman_active": false, "kinetic_energy": "Mn 66%, O 27%"}, {"frequency_cm-1": 319, "symmetry": "Ag", "relative_intensity": null, "raman_active": true, "kinetic_energy": "O 62%, Mn 37%"}, {"frequency_cm-1": 323, "symmetry": "Au", "relative_intensity": null, "raman_active": false, "kinetic_energy": "O 50%, Mn 50%"}, {"frequency_cm-1": 342, "symmetry": "B1u (∥ c)", "relative_intensity": 32, "raman_active": false, "kinetic_energy": "O 78%, Mn 22%"}, {"frequency_cm-1": 358, "symmetry": "B2u (∥ b)", "relative_intensity": 4, "raman_active": false, "kinetic_energy": "O 79%, Mn 21%"}, {"frequency_cm-1": 359, "symmetry": "B1g", "relative_intensity": null, "raman_active": true, "kinetic_energy": "O 51%, Mn 47%"}, {"frequency_cm-1": 372, "symmetry": "Ag", "relative_intensity": null, "raman_active": true, "kinetic_energy": "O 69%, Mn 30%", "motion": "stretches Mn–O"}, {"frequency_cm-1": 373, "symmetry": "B3g", "relative_intensity": null, "raman_active": true, "kinetic_energy": "O 85%", "motion": "stretches Mn–O"}, {"frequency_cm-1": 375, "symmetry": "B1u (∥ c)", "relative_intensity": 100, "raman_active": false, "kinetic_energy": "O 51%, Mn 48%", "motion": "stretches Mn–O"}, {"frequency_cm-1": 378, "symmetry": "B2g", "relative_intensity": null, "raman_active": true, "kinetic_energy": "O 99%"}, {"frequency_cm-1": 389, "symmetry": "B3g", "relative_intensity": null, "raman_active": true, "kinetic_energy": "O 84%, Mn 16%"}, {"frequency_cm-1": 389, "symmetry": "Au", "relative_intensity": null, "raman_active": false, "kinetic_energy": "O 67%, Mn 32%"}, {"frequency_cm-1": 401, "symmetry": "B3u (∥ a)", "relative_intensity": 8, "raman_active": false, "kinetic_energy": "O 86%"}, {"frequency_cm-1": 414, "symmetry": "Au", "relative_intensity": null, "raman_active": false, "kinetic_energy": "O 80%, Mn 20%"}, {"frequency_cm-1": 415, "symmetry": "B1u (∥ c)", "relative_intensity": 0, "raman_active": false, "kinetic_energy": "O 91%"}, {"frequency_cm-1": 426, "symmetry": "Ag", "relative_intensity": null, "raman_active": true, "kinetic_energy": "O 65%, Mn 33%"}, {"frequency_cm-1": 426, "symmetry": "B2g", "relative_intensity": null, "raman_active": true, "kinetic_energy": "Mn 62%, O 37%"}, {"frequency_cm-1": 428, "symmetry": "B2u (∥ b)", "relative_intensity": 18, "raman_active": false, "kinetic_energy": "O 55%, Mn 44%"}, {"frequency_cm-1": 431, "symmetry": "B2u (∥ b)", "relative_intensity": 0, "raman_active": false, "kinetic_energy": "O 88%"}, {"frequency_cm-1": 432, "symmetry": "B3u (∥ a)", "relative_intensity": 1, "raman_active": false, "kinetic_energy": "O 100%", "motion": "stretches Mn–O"}, {"frequency_cm-1": 438, "symmetry": "Au", "relative_intensity": null, "raman_active": false, "kinetic_energy": "O 97%", "motion": "stretches Mn–O"}, {"frequency_cm-1": 439, "symmetry": "B2g", "relative_intensity": null, "raman_active": true, "kinetic_energy": "O 99%", "motion": "stretches Mn–O"}, {"frequency_cm-1": 442, "symmetry": "B1g", "relative_intensity": null, "raman_active": true, "kinetic_energy": "O 100%"}, {"frequency_cm-1": 448, "symmetry": "B1u (∥ c)", "relative_intensity": 23, "raman_active": false, "kinetic_energy": "O 54%, Mn 46%"}, {"frequency_cm-1": 453, "symmetry": "B3g", "relative_intensity": null, "raman_active": true, "kinetic_energy": "O 96%"}, {"frequency_cm-1": 467, "symmetry": "Ag", "relative_intensity": null, "raman_active": true, "kinetic_energy": "O 95%"}, {"frequency_cm-1": 480, "symmetry": "B1u (∥ c)", "relative_intensity": 15, "raman_active": false, "kinetic_energy": "O 94%"}, {"frequency_cm-1": 481, "symmetry": "B2u (∥ b)", "relative_intensity": 20, "raman_active": false, "kinetic_energy": "O 63%, Mn 36%"}, {"frequency_cm-1": 506, "symmetry": "B3g", "relative_intensity": null, "raman_active": true, "kinetic_energy": "O 92%", "motion": "stretches Mn–O"}, {"frequency_cm-1": 522, "symmetry": "B2u (∥ b)", "relative_intensity": 63, "raman_active": false, "kinetic_energy": "O 75%, Mn 24%", "motion": "stretches Mn–O"}, {"frequency_cm-1": 523, "symmetry": "Ag", "relative_intensity": null, "raman_active": true, "kinetic_energy": "O 88%", "motion": "stretches Mn–O"}, {"frequency_cm-1": 542, "symmetry": "B1g", "relative_intensity": null, "raman_active": true, "kinetic_energy": "O 95%", "motion": "stretches Mn–O"}, {"frequency_cm-1": 543, "symmetry": "B1u (∥ c)", "relative_intensity": 50, "raman_active": false, "kinetic_energy": "O 65%, Mn 34%", "motion": "stretches Mn–O"}, {"frequency_cm-1": 548, "symmetry": "B2g", "relative_intensity": null, "raman_active": true, "kinetic_energy": "O 88%", "motion": "stretches Mn–O"}, {"frequency_cm-1": 560, "symmetry": "B3u (∥ a)", "relative_intensity": 68, "raman_active": false, "kinetic_energy": "O 65%, Mn 34%", "motion": "stretches Mn–O"}, {"frequency_cm-1": 572, "symmetry": "Au", "relative_intensity": null, "raman_active": false, "kinetic_energy": "O 59%, Mn 41%", "motion": "stretches Mn–O"}, {"frequency_cm-1": 577, "symmetry": "Ag", "relative_intensity": null, "raman_active": true, "kinetic_energy": "O 82%, Mn 18%", "motion": "stretches Mn–O"}, {"frequency_cm-1": 582, "symmetry": "B3g", "relative_intensity": null, "raman_active": true, "kinetic_energy": "O 86%", "motion": "stretches Mn–O"}, {"frequency_cm-1": 620, "symmetry": "B1u (∥ c)", "relative_intensity": 0, "raman_active": false, "kinetic_energy": "O 81%, Mn 19%", "motion": "stretches Mn–O"}, {"frequency_cm-1": 620, "symmetry": "B2u (∥ b)", "relative_intensity": 19, "raman_active": false, "kinetic_energy": "O 78%, Mn 22%", "motion": "stretches Mn–O"}, {"frequency_cm-1": 635, "symmetry": "Ag", "relative_intensity": null, "raman_active": true, "kinetic_energy": "O 98%", "motion": "stretches Mn–O"}, {"frequency_cm-1": 638, "symmetry": "B3g", "relative_intensity": null, "raman_active": true, "kinetic_energy": "O 96%", "motion": "stretches Mn–O"}, {"frequency_cm-1": 640, "symmetry": "B2u (∥ b)", "relative_intensity": 10, "raman_active": false, "kinetic_energy": "O 69%, Mn 30%", "motion": "stretches Mn–O"}, {"frequency_cm-1": 655, "symmetry": "B1u (∥ c)", "relative_intensity": 7, "raman_active": false, "kinetic_energy": "O 82%, Mn 18%", "motion": "stretches Mn–O"}, {"frequency_cm-1": 670, "symmetry": "B3g", "relative_intensity": null, "raman_active": true, "kinetic_energy": "O 88%", "motion": "stretches Mn–O"}, {"frequency_cm-1": 680, "symmetry": "B1g", "relative_intensity": null, "raman_active": true, "kinetic_energy": "O 95%", "motion": "stretches Mn–O"}, {"frequency_cm-1": 680, "symmetry": "B3u (∥ a)", "relative_intensity": 86, "raman_active": false, "kinetic_energy": "O 94%", "motion": "stretches Mn–O"}, {"frequency_cm-1": 680, "symmetry": "B2u (∥ b)", "relative_intensity": 48, "raman_active": false, "kinetic_energy": "O 84%, Mn 16%", "motion": "stretches Mn–O"}, {"frequency_cm-1": 691, "symmetry": "Ag", "relative_intensity": null, "raman_active": true, "kinetic_energy": "O 91%", "motion": "stretches Mn–O"}, {"frequency_cm-1": 804, "symmetry": "B1u (∥ c)", "relative_intensity": 36, "raman_active": false, "kinetic_energy": "O 93%", "motion": "stretches Mn–O"}, {"frequency_cm-1": 838, "symmetry": "B3g", "relative_intensity": null, "raman_active": true, "kinetic_energy": "O 92%", "motion": "stretches Mn–O"}]}, "ground_state": {"method": "r²SCAN+U", "program": "dft", "energy_above_hull_meV_per_atom": 4, "magnetic_order": "antiferromagnetic"}, "notes_on_the_results": {"notes": ["The second strongest line, at 680 cm⁻¹, is 86% as strong as the strongest, so a small error could make them change places.", "The Born charges, as means over directions and each element's atoms, are 2.70 for Sr, 3.94 for Mn and −2.26 for O. A line's dipole needn't follow from the mean Born charges, since their principal values run from 2.03 to 3.38 for Sr, from 1.95 to 5.55 for Mn and from −5.32 to −1.11 for O.", "The remaining notes are on the crystal's structure and ground state.", "In rougher runs, whose k-points may differ, another magnetic order has nearly the lowest one's energy, and a gap in r²SCAN+U that is about 0.5 eV narrower."]}, "run_times": {"this_property": ["r²SCAN+U finite-difference Γ-point phonons with their ground state (34 atoms, 48 k-points, spin-polarised): 62 min on 16 vCPUs (AMD EPYC).", "r²SCAN+U single point with Berry-phase polarisation, 32 runs (34 atoms, 108 k-points, spin-polarised): 4.0 to 11 min each on 16 vCPUs (AMD EPYC), summing to 3.8 h.", "HSE06 single point (34 atoms, 12 k-points, spin-polarised): 71 s on 16 vCPUs (AMD EPYC).", "HSE06 DFPT permittivity and Born charges with their ground state (34 atoms, 12 k-points, spin-polarised): 33 min on 32 vCPUs (AMD EPYC).", "Together these used 95 vCPU-hours."]}}